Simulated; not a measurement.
{"formula": "K3NaFeCl6", "space_group": "C2/m", "property": "altermagnetism and spin splitting", "method": {"name": "r²SCAN+U+rVV10 (U = 2.5 eV on Fe)", "program": "dft", "known_error": "Its classing of a given order agreed with a second analysis for all 137 antiferromagnets in our tests, so it is as sure as the calculated order and structure."}, "notes": ["These values belong to the calculated collinear order, which may well not be the real one, and another order would have others.", "The remaining notes are on the crystal's structure and ground state.", "In our tests on five chlorides and bromides, the gap in r²SCAN with a U was up to 1.5 eV too narrow.", "r²SCAN+U+rVV10 can choose the wrong magnetic order, or give one to a crystal that really has none.", "With a U, an order of the d orbitals can distort a crystal far more than it really does."], "structure": {"cell": {"a": 8.601, "b": 12.633, "c": 6.71, "beta": 121.99}, "sites": [["K", "2a", 0, 0, 0], ["K", "4f", 0.25, 0.25, 0.5], ["Na", "2b", 0, 0.5, 0], ["Fe", "2d", 0, 0.5, 0.5], ["Cl", "4i", 0.2214, 0, 0.5359], ["Cl", "8j", 0.1387, 0.3608, 0.8123]], "relaxed_in": "r²SCAN+U+rVV10 (U = 2.5 eV on Fe)", "starting_structure": "a calculated one from the Materials Project"}, "values": {"is_altermagnet": false, "largest_spin_moment_within_a_sphere_μB": 3.62}, "ground_state": {"method": "r²SCAN+U+rVV10", "program": "dft", "energy_above_hull_meV_per_atom": 70, "magnetic_order": "antiferromagnetic"}, "notes_on_the_results": {"notes": ["In the calculated order, spins are opposed in all of the Fe–Fe pairs at 6.71 Å and in all at 7.61 Å. The real crystal's pattern can be another.", "It isn't an altermagnet, since a translation takes one spin's atoms to the other's, which makes the two spins' bands the same at every k-point. None of the orders that were searched is one.", "The remaining notes are on the crystal's structure and ground state.", "The crystal's relaxation began in space group R-3m with 11 atoms in the primitive cell, and didn't keep that symmetry.", "The crystal lies 70 meV per atom above another structure of this formula, one from the Materials Project in space group C2/c."]}}